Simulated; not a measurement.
{"formula": "PdAu6Sn", "space_group": "P-6m2", "property": "plasma frequency and Fermi velocity", "method": {"name": "r²SCAN", "program": "The DFT code and BoltzTraP2 26.3.1", "known_error": "In our tests on 28 metals, its plasma frequencies missed the measured ones by 13% in the median and were mostly too high, most of all in the magnets Fe and FeSn, at 1.7 and 2.6 times the measured."}, "notes": ["BoltzTraP2 interpolated the bands from 1920 irreducible k-points. The sums over the Fermi surface are at 300 K, without spin–orbit coupling. The plasma frequency is Drude's, unscreened. All electrons are taken to have one mean free path λ, which isn't calculated. Correlations that make electrons heavier are left out."], "structure": {"cell": {"a": 5.847, "c": 4.803}, "sites": [["Pd", "1a", 0, 0, 0], ["Au", "3j", 0.5021, 0.4979, 0], ["Au", "3k", 0.8357, 0.1643, 0.5], ["Sn", "1d", "1/3", "2/3", 0.5]], "relaxed_in": "r²SCAN", "starting_structure": "a calculated one from the Alexandria database"}, "values": {"plasma_frequency_eV": 5.44, "rms_fermi_velocity_1e5_m_per_s": 8.17, "resistivity_times_mean_free_path_1e-16_ohm_m2": 14.4, "lowest_plasma_frequency_eV": 5.06, "highest_plasma_frequency_eV": 6.13, "resistivity_times_mean_free_path_along_best_axis_1e-16_ohm_m2": 11.5, "resistivity_times_mean_free_path_along_worst_axis_1e-16_ohm_m2": 16.5}, "ground_state": {"method": "r²SCAN", "program": "dft", "energy_above_hull_meV_per_atom": 74, "magnetic_order": "none"}, "notes_on_the_results": {"notes": ["The plasma frequency is 5.06 eV in the ab plane and 6.13 along c, with a root mean square of 5.44. On their own k-mesh, these sums have 0.30 states per eV and atom at the Fermi level.", "The resistivity times λ is 16.5 × 10⁻¹⁶ Ω m² in the ab plane and 11.5 along c, with a harmonic mean of 14.4.", "The remaining notes are on the crystal's structure and ground state.", "Another structure of this formula, one from Alexandria in space group Amm2, lies 21 meV per atom below the crystal."]}, "run_times": {"this_property": ["r²SCAN single point with band energies, 2 runs (8 atoms, 392 k-points): 29 s (bands at 60 k-points) and 40 s (bands at 128 k-points) on 4 vCPUs (AMD EPYC).", "r²SCAN single point with band energies, 8 runs (8 atoms, 392 k-points): from 22 s (bands at 300 k-points) to 62 s (bands at 728 k-points) on 16 vCPUs (Intel Xeon), summing to 4.9 min.", "BoltzTraP2, band interpolation and Boltzmann transport, 5 runs (8 atoms, 4 bands): from 8 s (60 irreducible k-points) to 42 s (1,920 irreducible k-points) on 4 vCPUs, summing to 81 s.", "Together these used 89 vCPU-minutes."]}}